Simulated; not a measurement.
{"formula": "CsMgRhF6", "space_group": "Imma", "property": "electric field gradients and quadrupole couplings", "method": {"name": "r²SCAN", "program": "dft", "known_error": "In our tests on 74 crystals, 83 quadrupole couplings of various elements lay typically 10% from the measured ones, and within 25% four times in five, though small ones can be far off."}, "notes": ["The gradients are for atoms at rest. Vzz is the tensor's principal value of largest size. A coupling is the size of eQVzz/h, for the isotope's tabulated quadrupole moment Q (Stone, IAEA, INDC(NDS)-0833, 2021). A site's number counts its element's sites in the structure's order.", "The remaining notes are on the crystal's structure and ground state.", "In our tests on compounds of Rh, Ir, Pd, Pt or Au with oxygen or a halogen, the gap in r²SCAN was typically 30 to 50% narrower than HSE06's, which may itself be too wide."], "structure": {"cell": {"a": 7.274, "b": 7.319, "c": 10.455}, "sites": [["Cs", "4e", 0, 0.25, 0.6422], ["Mg", "4a", 0, 0, 0], ["Rh", "4c", 0.25, 0.25, 0.25], ["F", "4e", 0, 0.25, 0.3278], ["F", "4e", 0, 0.25, 0.9405], ["F", "16j", 0.1964, 0.0513, 0.1281]], "relaxed_in": "r²SCAN", "starting_structure": "a calculated one from the Alexandria database"}, "values": {"sites": {"Cs": {"Vzz_1e21_V_per_m2": 1.05, "asymmetry": 0.44, "isotope": "133Cs", "quadrupole_coupling_size_MHz": 0.087, "highest_NQR_line_MHz": 0.018}, "Mg": {"Vzz_1e21_V_per_m2": -1.5, "asymmetry": 0.06, "Vzz_axis": "towards a neighbouring F", "isotope": "25Mg", "quadrupole_coupling_size_MHz": 7.22, "highest_NQR_line_MHz": 2.16}, "Rh": {"Vzz_1e21_V_per_m2": 6.23, "asymmetry": 0.02}, "F1": {"Vzz_1e21_V_per_m2": 16.0, "asymmetry": 0.71}, "F2": {"Vzz_1e21_V_per_m2": 3.74, "asymmetry": 0.28}, "F3": {"Vzz_1e21_V_per_m2": 14.8, "asymmetry": 0.15}}}, "ground_state": {"method": "r²SCAN", "program": "dft", "energy_above_hull_meV_per_atom": 0, "magnetic_order": "none"}, "notes_on_the_results": {"notes": ["Among the atoms of Mg, Vzz lies along 2 different directions."]}, "run_times": {"this_property": ["r²SCAN single point with electric field gradients (18 atoms, 5×5×5 k-mesh): 26 s on 4 vCPUs (Intel Xeon)."]}}